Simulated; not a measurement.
{"formula": "TaF5", "space_group": "C2/m", "property": "effective masses", "method": {"name": "r²SCAN+rVV10 without spin–orbit coupling or phonons, as the bare bands' conductivity masses, averaged over each edge's carriers at 300 K", "program": "The DFT code and BoltzTraP2 26.3.1"}, "notes": ["A carrier's mass is the harmonic mean over directions.", "The distance to the next band is the least at one k-point, among the states within 0.1 eV of the edge.", "Spin–orbit coupling on its heavy atoms can change the masses markedly.", "Values are capped at 50 mₑ. A heavier mass is only rough, and the interpolation's noise can make it far too light.", "Coordinates of k are in the reciprocal axes of the conventional cell.", "The remaining notes are on the crystal's structure and ground state.", "In a crystal of molecules, the gap in r²SCAN+rVV10 was typically 35 to 45% narrower than by G₀W₀ in our tests."], "values": {"electron_mass_mₑ": 4.6, "electron_masses_by_direction_mₑ": {"along b": 3.2, "at 17° from a": 3.2, "at 17° from the normal to the ab plane": 38}, "electron_density_of_states_mass_mₑ": 5.6, "effective_density_of_conduction_states_at_300_K_per_cm3": 3.3e+20, "conduction_bottom_at": "zone-boundary point k = (0, 1, 0)", "distance_to_the_next_conduction_band_eV": 0.32, "hole_mass_mₑ": 26, "hole_masses_by_direction_mₑ": {"at 5° from [10−1]": 14, "at 20° from the normal to the ab plane": 34, "along b": "over 50"}, "hole_density_of_states_mass_mₑ": 30, "effective_density_of_valence_states_at_300_K_per_cm3": 4.1e+21, "valence_top_at": "near k = (0.06, 0.41, 0.16)", "distance_to_the_next_valence_band_eV": 0.0}, "structure": {"cell": {"a": 9.354, "b": 14.147, "c": 4.857, "beta": 98.85}, "sites": [["Ta", "4g", 0, 0.2057, 0], ["Ta", "4i", 0.2628, 0, 0.7391], ["F", "4i", 0.1266, 0, 0.4163], ["F", "4i", 0.3505, 0, 0.1134], ["F", "8j", 0.1142, 0.1875, 0.3463], ["F", "8j", 0.1232, 0.0962, 0.8794], ["F", "8j", 0.1221, 0.2913, 0.8731], ["F", "8j", 0.1278, 0.4018, 0.359]], "relaxed_in": "r²SCAN+rVV10", "starting_structure": "a measured one from the Crystallography Open Database"}, "ground_state": {"method": "r²SCAN+rVV10", "program": "dft", "energy_above_hull_meV_per_atom": 0, "magnetic_order": "none"}, "notes_on_the_results": {"notes": ["The valence band comes within 0.02 eV of its top at the zone-boundary point k = (0, 1, 0) too.", "Holes, whose edge lies at a point near k = (0.06, 0.41, 0.16): 14.0 mₑ at 5° from [10−1], 34.0 at 20° from the normal to the ab plane and 76 along b, with a harmonic mean of 26.3. Their band comes within 0.02 eV of that edge at the zone-boundary point k = (0, 1, 0), where the gap counts as direct. Their density-of-states mass, with all bands and valleys, is 30.1 mₑ. At the edge's own wavevector, the next band lies 0.03 eV lower. Among the states within 0.1 eV of the edge, that vertical distance falls to zero.", "The remaining notes are on the crystal's structure and ground state.", "Its volume ends 7% smaller than in the measured structure from which it began. The calculation leaves out thermal and zero-point expansion."], "on_the_method": {"known_error": "We have no test on crystals of molecules or on bands as narrow as its electrons' and holes', whose masses depend strongly on the functional, and whose real carriers often hop as small polarons."}}, "run_times": {"this_property": ["r²SCAN+rVV10 single point with band energies, 5 runs (24 atoms, 36 k-points): from 10 s (bands at 54 k-points) to 29 s (bands at 282 k-points) on 16 vCPUs (AMD EPYC), summing to 1.7 min.", "r²SCAN+rVV10 single point with band energies (24 atoms, 36 k-points, bands at 1 k-point): 13 s on 4 vCPUs (AMD EPYC).", "BoltzTraP2, band interpolation and Boltzmann transport (24 atoms, 16 bands, 392 irreducible k-points): 12 s on 4 vCPUs (AMD EPYC).", "Together these used 29 vCPU-minutes."]}}